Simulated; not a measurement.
{"formula": "BaY2F8", "space_group": "I-42m", "property": "refractive index and optical absorption", "method": {"name": "r²SCAN by independent particles, moved to HSE06's gap, without excitons, local fields, phonons or spin–orbit coupling", "program": "dft", "known_error": "In our tests on 54 crystals with direct gaps over 1.2 eV, it missed the refractive index measured below the gap by 3% on average, while Abbe numbers were about a quarter too high, and absorption near the edge was often only half the measured."}, "notes": ["The onsets rest on HSE06's gap, which is too narrow in such halides, and leave out excitons, which lower a real edge and so take back part of that error. In our tests on five, that gap lay from 1.5 eV under the measured edge of absorption to 0.3 above it.", "The remaining notes are on the crystal's structure and ground state.", "The gap of a halide in r²SCAN is typically 25 to 35% too narrow, by our tests."], "values": {"refractive_index_at_long_wavelengths": 1.46, "electronic_permittivity": 2.12, "refractive_index_at_589_nm": 1.46, "birefringence_at_long_wavelengths": 0.0, "birefringence_at_589_nm": 0.0, "abbe_number": 91, "onset_of_direct_absorption_at_1_per_μm_eV": 9.31, "onset_above_band_gap_eV": 0.14, "onset_of_direct_absorption_at_10_per_μm_eV": 10.19, "direct_absorption_at_589_nm_per_μm": 0, "efficiency_of_an_ideal_solar_cell_0.5_μm_thick_by_direct_absorption_percent": 0.0}, "measured": ["Measured on BaY2F8 (monoclinic, C2/m): refractive index 1.51 (at 1000 nm, average over directions)."], "structure": {"cell": {"a": 5.368, "c": 13.447}, "sites": [["Ba", "2a", 0, 0, 0], ["Y", "4e", 0, 0, 0.311], ["F", "8i", 0.2062, 0.2062, 0.4144], ["F", "8i", 0.2059, 0.2059, 0.1911]], "relaxed_in": "r²SCAN", "starting_structure": "a calculated one from the Alexandria database"}, "ground_state": {"method": "r²SCAN", "program": "dft", "energy_above_hull_meV_per_atom": 138, "magnetic_order": "none"}, "notes_on_the_results": {"notes": ["Every transition is moved up by 1.34 eV, which makes the least direct gap 9.24 eV, as in HSE06. The band gap in HSE06 is 9.16 eV, and without phonons nothing is absorbed between the two.", "The transition across r²SCAN's least direct gap, at Γ, is weak: its Kane energy 2|p|²/m is 0.98 eV, as a mean over polarisations (1.5 across c and 0.00 along c). That is summed over the 2 transitions within about 0.03 eV of the lowest. The first transition at that point whose mean Kane energy is 1 eV or more lies 0.05 eV higher.", "The polarisations' onsets lie close together: their spread, from where one reaches 1 per μm to where all do, is 0.01 eV.", "Up to 16 eV, the mean ε₂, smoothed by 0.1 eV, has peaks of 2.6 at 11.2 eV and 2.7 at 13.2 eV.", "The remaining notes are on the crystal's structure and ground state.", "The crystal lies 138 meV per atom above another structure of this formula, one from the Materials Project in space group C2/m."]}, "run_times": {"this_property": ["HSE06 single point with band energies (11 atoms, 32 k-points, bands at 2 k-points): 17 s on 16 vCPUs (Intel Xeon).", "r²SCAN single point with independent-particle optics (11 atoms, 147 k-points, 107 bands, k·p interpolation between the k-points): 38 s on 4 vCPUs (Intel Xeon).", "r²SCAN single point with independent-particle optics (11 atoms, 147 k-points, 1 k-point for the optics, 47 empty bands): 17 s on 4 vCPUs (Intel Xeon).", "Together these used 8.2 vCPU-minutes."]}}